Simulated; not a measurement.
{"material": "Si₀.₈₄₃₇₅Ge₀.₁₅₆₂₅/Si₀.₉₃₇₅Sn₀.₀₆₂₅ on Si₀.₅Ge₀.₅(001)", "family": "junctions of silicon, germanium and tin", "design": {"substrate": "Si0.5Ge0.5", "face": "001", "first": "Si0.84375Ge0.15625", "second": "Si0.9375Sn0.0625"}, "junction": "Si₀.₈₄₃₇₅Ge₀.₁₅₆₂₅/Si₀.₉₃₇₅Sn₀.₀₆₂₅ on Si₀.₅Ge₀.₅(001)", "substrate": "Si0.5Ge0.5", "face": "001", "method": "VASP. Each layer is strained to the substrate's lattice and relaxed in r²SCAN+rVV10. Its band edges are HSE06's, plus the shift that spin–orbit coupling gives the valence edge in r²SCAN. A superlattice of the two, relaxed in r²SCAN, lines them up. An alloy's conduction edge is the centre of its lowest unfolded valley. Its valence edge comes from the centre of its cell's three top levels, split again by the standard three-band formula, with its parents' calculated splitting under this strain and the cell's own strength of spin–orbit coupling.", "check_against_measurements": {"summary": "Against 19 measured junctions on (001), the barrier for holes missed by 0.10 eV on average, which passed narrowly. Most were measured by only one laboratory each, 17 have pure silicon as one side, and only three differ in tin, by up to 10%. The four barriers for electrons all join silicon to alloys with at most 35% germanium, so those in germanium-rich or tin alloys are unchecked, as are junctions of germanium with its tin alloys, the (110) face and the gaps.", "properties": {"barrier for holes": {"bar": "met", "least_change_taken_as_resolved": "0.2 eV"}, "barrier for electrons": {"bar": "missed, with only four measured junctions against the six needed, though those were 0.05 eV off on average", "least_change_taken_as_resolved": "0.2 eV"}}}, "limits": "The atoms are at rest and the interfaces abrupt. Each layer is taken as coherent and uniform, whether or not it could be grown so. This method's gaps are mostly too small, by up to about 0.3 eV in cubic III–V compounds, 0.5 in cubic II–VI ones and 0.9 in ZnO, so it can close a narrow gap that is really open. Against the centre of the top levels in cells of 256 atoms, in r²SCAN without spin–orbit coupling, an alloy's valence edge was mostly within 0.04 eV, but up to 0.12 too low in alloys of very unlike anions, whose highest, partly localised level lay up to 0.18 above it. The small cell also mixes the valleys, so the conduction edge can lie 0.3 eV above the cell's lowest level, and is then uncertain by about 0.1.", "definition": "A barrier is the step in energy that a carrier meets in passing from the first layer into the second, as the mean of the superlattice's two interfaces. For electrons it is the second layer's conduction edge less the first's, and for holes the first layer's valence edge less the second's.", "barriers_eV": {"HSE06": {"electrons": 0.012, "holes": 0.01}, "HSE06 with spin–orbit coupling": {"electrons": 0.012, "holes": -0.002}}, "alignment_as_calculated": "of type II, with electrons in the first layer and holes in the second, whose edges lie 0.85 eV apart, though its smaller barrier is near enough to zero for the method's error to change the type", "first_layer": {"material": "Si0.84375Ge0.15625", "cell": "one special quasirandom structure of 32 atoms", "unstrained_a_by_Vegards_law_A": 5.466, "mean_strain_in_plane_percent": 1.37, "strain_along_growth_axis_percent": -1.19, "mean_tensile_stress_in_plane_GPa": 2.5, "mean_bond_lengths_A": {"Ge–Ge": 2.448, "Si–Ge": 2.402, "Si–Si": 2.369}, "band_gap_eV": {"HSE06": 0.857, "HSE06 with spin–orbit coupling": 0.849}, "HSE06_valleys_above_conduction_edge_eV": {"Δ": [0.24, 0.24, 0.0], "X": [0.32, 0.32, 0.14], "L": [0.93, 0.93, 0.93, 0.94], "Γ": [2.2]}, "splitting_of_top_two_valence_bands_from_its_parents_under_this_strain_eV": 0.153, "small_cells_own_highest_level_above_the_valence_edge_eV": 0.002, "structure_before_relaxing": {"cell_A": [[7.836, 0.0, 0.0], [0.0, 7.836, 0.0], [0.0, 0.0, 10.793]], "symbols": ["Si", "Si", "Si", "Si", "Si", "Si", "Si", "Si", "Si", "Si", "Si", "Ge", "Si", "Si", "Si", "Ge", "Ge", "Si", "Si", "Si", "Si", "Si", "Si", "Si", "Si", "Ge", "Si", "Si", "Si", "Si", "Si", "Ge"], "positions_A": [[0.0, 0.0, 0.675], [1.959, 0.0, 2.024], [1.959, 1.959, 3.373], [0.0, 1.959, 4.722], [0.0, 0.0, 6.071], [1.959, 0.0, 7.42], [1.959, 1.959, 8.769], [0.0, 1.959, 10.118], [0.0, 3.918, 0.675], [1.959, 3.918, 2.024], [1.959, 5.877, 3.373], [0.0, 5.877, 4.722], [0.0, 3.918, 6.071], [1.959, 3.918, 7.42], [1.959, 5.877, 8.769], [0.0, 5.877, 10.118], [3.918, 0.0, 0.675], [5.877, 0.0, 2.024], [5.877, 1.959, 3.373], [3.918, 1.959, 4.722], [3.918, 0.0, 6.071], [5.877, 0.0, 7.42], [5.877, 1.959, 8.769], [3.918, 1.959, 10.118], [3.918, 3.918, 0.675], [5.877, 3.918, 2.024], [5.877, 5.877, 3.373], [3.918, 5.877, 4.722], [3.918, 3.918, 6.071], [5.877, 3.918, 7.42], [5.877, 5.877, 8.769], [3.918, 5.877, 10.118]]}, "structure_after_relaxing": {"cell_A": [[7.836, 0.0, 0.0], [0.0, 7.836, 0.0], [0.0, 0.0, 10.802]], "symbols": ["Si", "Si", "Si", "Si", "Si", "Si", "Si", "Si", "Si", "Si", "Si", "Ge", "Si", "Si", "Si", "Ge", "Ge", "Si", "Si", "Si", "Si", "Si", "Si", "Si", "Si", "Ge", "Si", "Si", "Si", "Si", "Si", "Ge"], "positions_A": [[0.001, 0.025, 0.696], [1.938, 0.01, 2.05], [1.956, 1.961, 3.391], [0.003, 1.959, 4.738], [0.003, 0.028, 6.097], [1.963, 0.011, 7.422], [1.959, 1.96, 8.773], [0.004, 1.957, 10.124], [0.024, 3.894, 0.675], [1.962, 3.906, 2.029], [1.979, 5.874, 3.359], [0.004, 5.878, 4.736], [-0.0, 3.891, 6.09], [1.959, 3.908, 7.415], [1.954, 5.877, 8.726], [0.004, 5.881, 10.122], [3.918, 0.03, 0.691], [5.898, 0.01, 2.052], [5.881, 1.937, 3.412], [3.915, 1.955, 4.731], [3.915, 0.004, 6.076], [5.874, 0.011, 7.423], [5.877, 1.964, 8.779], [3.914, 1.98, 10.103], [3.894, 3.889, 0.668], [5.874, 3.906, 2.03], [5.857, 5.897, 3.38], [3.915, 5.881, 4.728], [3.918, 3.914, 6.069], [5.877, 3.908, 7.416], [5.882, 5.874, 8.732], [3.914, 5.854, 10.099]]}}, "second_layer": {"material": "Si0.9375Sn0.0625", "cell": "one special quasirandom structure of 32 atoms", "unstrained_a_by_Vegards_law_A": 5.5, "mean_strain_in_plane_percent": 0.75, "strain_along_growth_axis_percent": -0.62, "mean_tensile_stress_in_plane_GPa": 1.3, "mean_bond_lengths_A": {"Si–Si": 2.37, "Si–Sn": 2.532}, "band_gap_eV": {"HSE06": 0.879, "HSE06 with spin–orbit coupling": 0.859}, "HSE06_valleys_above_conduction_edge_eV": {"Δ": [0.16, 0.16, 0.0], "X": [0.29, 0.26, 0.13], "L": [0.97, 0.98, 0.98, 0.97], "Γ": [2.06]}, "splitting_of_top_two_valence_bands_from_its_parents_under_this_strain_eV": 0.075, "small_cells_own_highest_level_above_the_valence_edge_eV": -0.007, "structure_before_relaxing": {"cell_A": [[7.836, 0.0, 0.0], [0.0, 7.836, 0.0], [0.0, 0.0, 10.923]], "symbols": ["Si", "Si", "Si", "Si", "Si", "Si", "Si", "Si", "Si", "Si", "Si", "Si", "Si", "Si", "Si", "Si", "Si", "Si", "Si", "Si", "Si", "Sn", "Si", "Si", "Si", "Si", "Si", "Si", "Si", "Si", "Si", "Sn"], "positions_A": [[0.0, 0.0, 0.683], [1.959, 0.0, 2.048], [1.959, 1.959, 3.414], [0.0, 1.959, 4.779], [0.0, 0.0, 6.144], [1.959, 0.0, 7.51], [1.959, 1.959, 8.875], [0.0, 1.959, 10.241], [0.0, 3.918, 0.683], [1.959, 3.918, 2.048], [1.959, 5.877, 3.414], [0.0, 5.877, 4.779], [0.0, 3.918, 6.144], [1.959, 3.918, 7.51], [1.959, 5.877, 8.875], [0.0, 5.877, 10.241], [3.918, 0.0, 0.683], [5.877, 0.0, 2.048], [5.877, 1.959, 3.414], [3.918, 1.959, 4.779], [3.918, 0.0, 6.144], [5.877, 0.0, 7.51], [5.877, 1.959, 8.875], [3.918, 1.959, 10.241], [3.918, 3.918, 0.683], [5.877, 3.918, 2.048], [5.877, 5.877, 3.414], [3.918, 5.877, 4.779], [3.918, 3.918, 6.144], [5.877, 3.918, 7.51], [5.877, 5.877, 8.875], [3.918, 5.877, 10.241]]}, "structure_after_relaxing": {"cell_A": [[7.836, 0.0, 0.0], [0.0, 7.836, 0.0], [0.0, 0.0, 10.931]], "symbols": ["Si", "Si", "Si", "Si", "Si", "Si", "Si", "Si", "Si", "Si", "Si", "Si", "Si", "Si", "Si", "Si", "Si", "Si", "Si", "Si", "Si", "Sn", "Si", "Si", "Si", "Si", "Si", "Si", "Si", "Si", "Si", "Sn"], "positions_A": [[0.001, 0.003, 0.682], [1.943, 0.02, 2.074], [1.94, 1.978, 3.416], [0.018, 1.974, 4.753], [0.11, 0.015, 6.023], [1.935, 0.021, 7.48], [1.953, 1.965, 8.882], [0.017, 1.979, 10.277], [0.024, 3.915, 0.711], [1.944, 3.9, 2.079], [1.959, 5.859, 3.389], [0.018, 5.857, 4.751], [0.003, 3.895, 6.122], [1.939, 3.902, 7.486], [1.845, 5.878, 8.778], [0.027, 5.856, 10.272], [3.92, 0.117, 0.779], [5.895, 0.02, 2.076], [5.895, 1.959, 3.443], [3.898, 1.975, 4.758], [3.801, -0.002, 6.054], [5.892, 0.019, 7.492], [5.876, 2.073, 8.986], [3.897, 1.983, 10.284], [3.903, 3.808, 0.809], [5.897, 3.9, 2.081], [5.875, 5.879, 3.416], [3.898, 5.859, 4.756], [3.915, 3.917, 6.15], [5.898, 3.891, 7.492], [6.001, 5.753, 8.882], [3.899, 5.863, 10.271]]}}, "superlattice_before_relaxing": {"cell_A": [[7.836, 0.0, 0.0], [0.0, 7.836, 0.0], [0.0, 0.0, 32.6]], "symbols": ["Si", "Si", "Si", "Si", "Si", "Si", "Si", "Si", "Si", "Si", "Si", "Ge", "Si", "Si", "Si", "Ge", "Ge", "Si", "Si", "Si", "Si", "Si", "Si", "Si", "Si", "Ge", "Si", "Si", "Si", "Si", "Si", "Ge", "Si", "Si", "Si", "Si", "Si", "Si", "Si", "Ge", "Ge", "Si", "Si", "Si", "Si", "Ge", "Si", "Si", "Si", "Si", "Si", "Si", "Si", "Si", "Si", "Si", "Si", "Si", "Si", "Si", "Si", "Si", "Si", "Si", "Si", "Si", "Si", "Si", "Si", "Sn", "Si", "Si", "Si", "Si", "Si", "Si", "Si", "Si", "Si", "Sn", "Si", "Si", "Si", "Si", "Si", "Si", "Si", "Si", "Si", "Si", "Si", "Si", "Si", "Si", "Si", "Si"], "positions_A": [[0.001, 0.025, 0.696], [1.938, 0.01, 2.05], [1.956, 1.961, 3.391], [0.003, 1.959, 4.738], [0.003, 0.028, 6.097], [1.963, 0.011, 7.422], [1.959, 1.96, 8.773], [0.004, 1.957, 10.124], [0.024, 3.894, 0.675], [1.962, 3.906, 2.029], [1.979, 5.874, 3.359], [0.004, 5.878, 4.736], [7.836, 3.891, 6.09], [1.959, 3.908, 7.415], [1.954, 5.877, 8.726], [0.004, 5.881, 10.122], [3.918, 0.03, 0.691], [5.898, 0.01, 2.052], [5.881, 1.937, 3.412], [3.915, 1.955, 4.731], [3.915, 0.004, 6.076], [5.874, 0.011, 7.423], [5.877, 1.964, 8.779], [3.914, 1.98, 10.103], [3.894, 3.889, 0.668], [5.874, 3.906, 2.03], [5.857, 5.897, 3.38], [3.915, 5.881, 4.728], [3.918, 3.914, 6.069], [5.877, 3.908, 7.416], [5.882, 5.874, 8.732], [3.914, 5.854, 10.099], [0.001, 0.025, 11.498], [1.938, 0.01, 12.852], [1.956, 1.961, 14.193], [0.003, 1.959, 15.54], [0.024, 3.894, 11.477], [1.962, 3.906, 12.831], [1.979, 5.874, 14.161], [0.004, 5.878, 15.538], [3.918, 0.03, 11.493], [5.898, 0.01, 12.854], [5.881, 1.937, 14.214], [3.915, 1.955, 15.533], [3.894, 3.889, 11.47], [5.874, 3.906, 12.832], [5.857, 5.897, 14.182], [3.915, 5.881, 15.53], [0.001, 0.003, 16.885], [1.943, 0.02, 18.277], [1.94, 1.978, 19.619], [0.018, 1.974, 20.956], [0.11, 0.015, 22.226], [1.935, 0.021, 23.683], [1.953, 1.965, 25.085], [0.017, 1.979, 26.48], [0.024, 3.915, 16.914], [1.944, 3.9, 18.282], [1.959, 5.859, 19.592], [0.018, 5.857, 20.954], [0.003, 3.895, 22.324], [1.939, 3.902, 23.689], [1.845, 5.878, 24.98], [0.027, 5.856, 26.475], [3.92, 0.117, 16.981], [5.895, 0.02, 18.279], [5.895, 1.959, 19.646], [3.898, 1.975, 20.961], [3.801, 7.835, 22.257], [5.892, 0.019, 23.695], [5.876, 2.073, 25.189], [3.897, 1.983, 26.487], [3.903, 3.808, 17.012], [5.897, 3.9, 18.284], [5.875, 5.879, 19.619], [3.898, 5.859, 20.959], [3.915, 3.917, 22.353], [5.898, 3.891, 23.695], [6.001, 5.753, 25.085], [3.899, 5.863, 26.474], [0.001, 0.003, 27.816], [1.943, 0.02, 29.208], [1.94, 1.978, 30.55], [0.018, 1.974, 31.887], [0.024, 3.915, 27.845], [1.944, 3.9, 29.213], [1.959, 5.859, 30.524], [0.018, 5.857, 31.885], [3.92, 0.117, 27.913], [5.895, 0.02, 29.211], [5.895, 1.959, 30.577], [3.898, 1.975, 31.892], [3.903, 3.808, 27.944], [5.897, 3.9, 29.215], [5.875, 5.879, 30.55], [3.898, 5.859, 31.89]]}, "superlattice_after_relaxing": {"cell_A": [[7.836, 0.0, 0.0], [0.0, 7.836, 0.0], [0.0, 0.0, 32.6]], "symbols": ["Si", "Si", "Si", "Si", "Si", "Si", "Si", "Si", "Si", "Si", "Si", "Ge", "Si", "Si", "Si", "Ge", "Ge", "Si", "Si", "Si", "Si", "Si", "Si", "Si", "Si", "Ge", "Si", "Si", "Si", "Si", "Si", "Ge", "Si", "Si", "Si", "Si", "Si", "Si", "Si", "Ge", "Ge", "Si", "Si", "Si", "Si", "Ge", "Si", "Si", "Si", "Si", "Si", "Si", "Si", "Si", "Si", "Si", "Si", "Si", "Si", "Si", "Si", "Si", "Si", "Si", "Si", "Si", "Si", "Si", "Si", "Sn", "Si", "Si", "Si", "Si", "Si", "Si", "Si", "Si", "Si", "Sn", "Si", "Si", "Si", "Si", "Si", "Si", "Si", "Si", "Si", "Si", "Si", "Si", "Si", "Si", "Si", "Si"], "positions_A": [[-0.003, -0.013, 0.69], [1.946, -0.002, 2.032], [1.959, 1.964, 3.363], [0.005, 1.961, 4.718], [0.004, 0.032, 6.09], [1.962, 0.014, 7.422], [1.959, 1.96, 8.779], [0.005, 1.957, 10.135], [0.025, 3.933, 0.656], [1.969, 3.922, 2.006], [1.988, 5.875, 3.358], [0.005, 5.877, 4.73], [7.837, 3.888, 6.085], [1.958, 3.905, 7.416], [1.954, 5.877, 8.729], [0.005, 5.879, 10.132], [3.924, 0.004, 0.655], [5.893, -0.002, 2.043], [5.879, 1.942, 3.387], [3.915, 1.957, 4.716], [3.915, 0.009, 6.074], [5.875, 0.014, 7.423], [5.878, 1.964, 8.786], [3.914, 1.981, 10.113], [3.895, 3.917, 0.622], [5.868, 3.922, 2.008], [5.85, 5.897, 3.383], [3.915, 5.881, 4.736], [3.918, 3.91, 6.069], [5.879, 3.906, 7.417], [5.882, 5.874, 8.736], [3.914, 5.854, 10.109], [0.003, 0.026, 11.512], [1.936, 0.012, 12.877], [1.953, 1.96, 14.23], [-0.001, 1.954, 15.586], [0.025, 3.892, 11.494], [1.96, 3.904, 12.856], [1.976, 5.874, 14.187], [-0.002, 5.879, 15.57], [3.916, 0.031, 11.509], [5.901, 0.012, 12.868], [5.882, 1.931, 14.243], [3.919, 1.948, 15.569], [3.893, 3.888, 11.489], [5.875, 3.903, 12.856], [5.86, 5.902, 14.199], [3.919, 5.886, 15.546], [0.003, 0.02, 16.952], [1.969, -0.004, 18.279], [1.978, 1.99, 19.572], [0.021, 1.981, 20.894], [0.112, 0.029, 22.199], [1.929, 0.025, 23.674], [1.953, 1.965, 25.083], [0.02, 1.982, 26.48], [-0.013, 3.896, 16.932], [1.971, 3.919, 18.216], [1.961, 5.842, 19.589], [0.02, 5.851, 20.953], [0.003, 3.882, 22.307], [1.934, 3.897, 23.685], [1.841, 5.879, 24.972], [0.031, 5.855, 26.473], [3.913, -0.009, 16.917], [5.866, -0.004, 18.277], [5.856, 1.959, 19.616], [3.894, 1.979, 20.966], [3.797, 7.834, 22.255], [5.896, 0.023, 23.689], [5.875, 2.077, 25.194], [3.893, 1.989, 26.493], [3.93, 3.924, 16.886], [5.863, 3.919, 18.273], [5.872, 5.875, 19.632], [3.894, 5.853, 20.964], [3.914, 3.916, 22.359], [5.902, 3.886, 23.691], [6.003, 5.751, 25.083], [3.895, 5.858, 26.479], [0.001, 0.004, 27.81], [1.938, 0.025, 29.204], [1.922, 1.946, 30.593], [0.001, 1.951, 31.964], [0.036, 3.916, 27.85], [1.931, 3.897, 29.265], [1.954, 5.893, 30.547], [0.001, 5.888, 31.904], [3.921, 0.121, 27.915], [5.902, 0.025, 29.209], [5.917, 1.963, 30.58], [3.92, 1.976, 31.873], [3.89, 3.806, 27.969], [5.909, 3.898, 29.209], [5.884, 5.877, 30.536], [3.919, 5.863, 31.874]]}, "run_times": ["r²SCAN+rVV10 relaxation of a strained layer in VASP, 2 runs (32 atoms): 780 to 821 s each on 16 vCPUs (AMD EPYC, Intel Xeon).", "r²SCAN and HSE06 levels of a strained layer in VASP, 2 runs (32 atoms): 600 to 625 s each on 16 vCPUs (Intel Xeon).", "r²SCAN levels of a strained layer, without and with spin–orbit coupling, in VASP, 2 runs (32 atoms): 213 to 342 s each on 16 vCPUs (AMD EPYC, Intel Xeon).", "r²SCAN relaxation of the superlattice in VASP (96 atoms): 801 s on 60 vCPUs (AMD EPYC)."]}